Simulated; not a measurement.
{"formula": "Ca3Zn2", "space_group": "Immm", "property": "orbital make-up of the electronic states", "method": {"name": "r²SCAN, with Löwdin's projections of the states", "program": "our DFT code", "known_error": "In our tests on 61 crystals, our DFT code and VASP agreed within 0.05 eV on a centre and 1 point on a share nine times in ten, but another choice of orbitals often changes a share by 10 to 60% of itself, and typically moves a centre by 0.1 eV, or by 0.3 for an early metal's d and 0.7 for a metal's p."}, "notes": ["Our DFT code projects the states on free atoms' orbitals, made orthogonal by Löwdin's method, and our own script averages over energy, so counts and shares are approximate.", "A shell's centre is the mean energy of the middle 80% of its filled states, over all its element's atoms, and its marks are the means around their 10% and 90% points. Its count includes its share of the bonds, so a formally empty shell has one too.", "In our tests against measurement (in arXiv:1505.05245 and arXiv:2007.11150), r²SCAN put the d states of Zn and Cd 1.6 to 3.2 eV too high.", "Energies are from the Fermi level, and states are counted down to −17 eV. A shell may have gaps between its marks, so its centre is a mean and needn't be a level. Weight in a distant band can pull a mark far out, and the centre too.", "Densities of states are of both spins, and are converged to about 5%, except beside narrow peaks and in dips. Those at the Fermi level are averaged over about 0.1 eV, so beside a steep edge they take in its tail.", "The empty d shell of Ca is projected on for the shares, and not for the counts.", "The d shell of Ca is wide enough to take in part of the neighbours' states, so its weight at the Fermi level can be too high."], "caution": "Some of these results are doubtful; see the notes after them.", "structure": {"cell": {"a": 4.937, "b": 6.577, "c": 8.671}, "sites": [["Ca", "2a", 0, 0, 0], ["Ca", "4j", 0.5, 0, 0.2945], ["Zn", "4h", 0, 0.1893, 0.5]], "relaxed_in": "r²SCAN", "starting_structure": "a calculated one from the Alexandria database"}, "values": {"filled_shells": {"Zn 3d": {"electrons_per_atom": 10.0, "centre_eV": -7.16, "lower_mark_eV": -7.5, "upper_mark_eV": -7.0}}, "states_at_the_fermi_level_per_eV_per_atom": 0.75, "mean_states_per_eV_per_atom_in_ranges_from_the_fermi_level": {"−1.5 to 0 eV": 0.58, "−0.3 to 0 eV": 0.76, "0 to 0.3 eV": 0.7, "0 to 1.5 eV": 0.81}, "shares_at_the_fermi_level_percent": {"Ca 3d": 58, "the rest": 42}, "states_at_the_fermi_level_per_eV_per_atom_of_its_element": {"Ca 3d": 0.72, "Zn 3d": 0.005}}, "ground_state": {"method": "r²SCAN", "program": "our DFT code", "energy_above_hull_meV_per_atom": 26, "magnetic_order": "none"}, "notes_on_the_results": {"notes": ["Within 1.5 eV of the Fermi level the density of states, per eV and atom and averaged over about 0.1 eV, is highest (1.03) at +0.95 eV. Within 1.5 eV of the Fermi level it is lowest (0.36) at the lower end of that range.", "The rest of the states lies in shells that aren't named, such as most elements' outer s, or in no orbital, as between the atoms. At the Fermi level it is so large that the named shells are a poor description. Most metals' empty p shells aren't projected on, so their neighbours' counts and shares take in part of that weight.", "The remaining notes are on the crystal's structure and ground state.", "Another structure of this formula, one built by analogy with a form of Ca₃Hg₂, in space group P4/mbm, lies 21 meV per atom below the crystal."]}, "run_times": {"this_property": ["Our DFT code, r²SCAN single point with density of states, 2 runs (5 atoms, 9×9×9 k-mesh, 17×17×17 k-mesh for the density of states): 14 to 19 s each on 16 vCPUs (AMD EPYC).", "Of these, the runs added for the analysis of the shells (methods run: r²SCAN) used 5.1 vCPU-minutes.", "Of these, the runs added for the analysis of the Fermi level (methods run: r²SCAN) used 3.7 vCPU-minutes.", "A calculation may also rest on runs that weren't added for it."]}}